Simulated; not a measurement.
{"formula": "Cu2HgIn2S5", "space_group": "Cm", "property": "vacancy", "of": {"defect": "In vacancy", "charge": 0}, "method": {"name": "r²SCAN supercell, relaxed in a fixed cell", "program": "dft", "known_error": "In 25 pure metals the vacancy's energy was 0.3 eV from the measured one on average and up to 1.1 eV off; no alloy or metallic compound was checked, and of magnetic compounds only two oxides, whose O vacancies were 0.3 and 0.9 eV too high."}, "notes": ["An element's sites are numbered in the order in which the structure lists them.", "The values leave out spin–orbit coupling.", "The remaining notes are on the crystal's structure and ground state.", "r²SCAN puts Cu's and Ag's filled d levels too high, so such a compound's gap is typically 0.6 to 1.1 eV too narrow, and can close."], "structure": {"cell": {"a": 20.693, "b": 3.966, "c": 5.594, "beta": 105.4}, "sites": [["Cu", "2a", 0, 0, 0], ["Cu", "2a", 0.1904, 0, 0.1943], ["Hg", "2a", 0.4031, 0, 0.4162], ["In", "2a", 0.5949, 0, 0.6054], ["In", "2a", 0.7924, 0, 0.8068], ["S", "2a", 0.0946, 0, 0.3321], ["S", "2a", 0.2857, 0, 0.526], ["S", "2a", 0.4997, 0, 0.7936], ["S", "2a", 0.6939, 0, 0.9818], ["S", "2a", 0.9012, 0, 0.1216]], "relaxed_in": "r²SCAN", "starting_structure": "a calculated one, made by putting other elements into a structure from the Materials Project or the Crystallography Open Database and relaxing it with the learned potential PET-OMat"}, "values": {"formation_energy_with_its_atom_put_in_its_element_eV": null, "element_as": null, "change_of_net_moment_muB": null}, "ground_state": {"method": "r²SCAN", "program": "dft", "energy_above_hull_meV_per_atom": 13, "magnetic_order": "none"}, "notes_on_the_results": {"notes": ["Its energy isn't settled. It seems to shift the Fermi level of so small a supercell, which can make its energy far too high. In a supercell of 60 atoms that repeats every 11.2 Å, the calculation gave 2.85 eV for the vacancy on In2, against tetragonal In (space group I4/mmm). A lone vacancy's energy in this crystal may be very different, so nothing here counts as a value. A learned potential (PET-OMat) gave DFT its first guess."]}, "run_times": {"this_property": ["The learned potential PET-OMat, relaxations of a supercell with a vacancy (59 atoms, 2 defect positions): 54 s on 16 vCPUs (AMD EPYC).", "r²SCAN relaxation in a fixed cell, 8 runs (15 k-points): from 48 s (59 atoms, 6 steps) to 97 s (59 atoms, spin-polarised, 4 steps) on 16 vCPUs (AMD EPYC), summing to 8.8 min.", "r²SCAN single point, 13 runs (59 atoms): from 33 s (15 k-points) to 2.6 min (135 k-points) on 16 vCPUs (AMD EPYC), summing to 17 min.", "r²SCAN single point, 2 runs (10 atoms): 25 s (90 k-points) and 3.4 min (810 k-points) on 4 vCPUs (Intel Xeon).", "Together these used 7.5 vCPU-hours.", "Its runs, timed or not, include those on the perfect crystal, but not any shared ones behind its element's energy."]}}